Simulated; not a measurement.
{"formula": "Cd4ZnSe5", "space_group": "R3m", "property": "point defect", "of": {"defect": "Zn vacancy"}, "method": {"name": "HSE06 supercell at one k-point, with the atoms held where r²SCAN+rVV10 left them after a search in PBEsol, and corrected for its size", "program": "VASP 6.6.1, with our DFT code for the band gap and the permittivities, and pydefect 0.10.1 for the correction", "known_error": "This sort of defect wasn't checked systematically, but donors' levels deeper than 0.1 eV were 0.3 eV from measured ones on average, and anion vacancies' 0.5 eV; it binds localised holes less deeply than our study in r²SCAN, by up to 2 eV in the widest gaps."}, "notes": ["Charges from +2 to −2 were calculated, in a supercell of 70 atoms whose images lie 11.2 Å apart. There, at one mean-value k-point, away from Γ, VASP relaxed 27 defect structures with PBEsol, and then, with r²SCAN+rVV10, the best at each charge that the defect held. A relaxation stops, often at its first step in the second functional, once it is predicted to gain under 4 meV more in the first or 8 meV in the second, and that gain is counted. One that runs out of steps may have up to 50 meV left. The size correction (after Kumagai and Oba) uses a static permittivity of 9.7 to 10.1 by axis.", "VASP then ran HSE06 on six of the defect's structures and on the perfect cell, with the atoms held. Those are the states that were stable in r²SCAN or might become so, and the hybrid hasn't tested any other charge. The valence-band top is the perfect cell's highest level, moved by r²SCAN's step from its k-point to the true top, and the gap of 1.6 eV is HSE06's by our DFT code.", "At a charge of 0 or above, the vacancy's holes can bond the anions around it in many ways. So further starting structures brought those anions together, or moved one towards the empty site. The most promising new structures, if any, were also relaxed in r²SCAN+rVV10, and count where it finds them clearly lower. A still lower one isn't ruled out."], "caution": "Some of these results are doubtful; see the notes after them.", "structure": {"cell": {"a": 4.24, "c": 52.336}, "sites": [["Cd", "3a", 0, 0, 0], ["Cd", "3a", 0, 0, 0.1965], ["Cd", "3a", 0, 0, 0.4018], ["Cd", "3a", 0, 0, 0.5983], ["Zn", "3a", 0, 0, 0.7986], ["Se", "3a", 0, 0, 0.0503], ["Se", "3a", 0, 0, 0.2468], ["Se", "3a", 0, 0, 0.4523], ["Se", "3a", 0, 0, 0.6485], ["Se", "3a", 0, 0, 0.8452]], "relaxed_in": "r²SCAN+rVV10", "starting_structure": "a calculated one from the Alexandria database"}, "values": {"host_band_gap_eV": 1.57, "stable_charges": [2, 0, -2], "transition_levels": [{"charges": "+2/0", "above_valence_band_eV": 0.41, "below_conduction_band_eV": 1.16}, {"charges": "0/-2", "above_valence_band_eV": 0.79, "below_conduction_band_eV": 0.78}]}, "ground_state": {"method": "r²SCAN+rVV10", "program": "our DFT code", "energy_above_hull_meV_per_atom": 18, "magnetic_order": "none"}, "notes_on_the_results": {"notes": ["As the Fermi level rises through the gap, the defect's charge goes from +2 to 0, then −2. (+2/0) lies 0.41 eV above the valence-band top and 1.16 eV below the conduction-band bottom. It takes more than one electron at once (negative U), and there the charge +1 lies 0.69 eV higher. (0/−2) lies 0.79 eV above the valence-band top and 0.78 eV below the conduction-band bottom. It takes more than one electron at once (negative U), and there the charge −1 lies 0.18 eV higher.", "Counting from the valence-band top, the study from r²SCAN+rVV10's energies, in the same gap, has (+2/0) at 0.28 eV; (0/−1) unsettled at 0.34 eV; (−1/−2) at 0.84 eV. That study's energy at a charge of −1 isn't plain r²SCAN's, whose self-interaction tends to spread a carrier. The trapped hole's energy is taken from its orbital, as calculated in the same structure without that carrier.", "At a charge of −2, its 4 nearest Se (at first 2.44 to 2.54 Å away) move by up to 0.1 Å outwards and 0.3 Å inwards. At a charge of 0, one Se atom nearby moves 1.0 Å, and then has 1 Se at 2.41 Å, 1 Zn at 2.48 Å and 1 Cd at 2.68 Å, while one other Se atom moves 0.9 Å. At a charge of +2, one Se atom nearby moves 3.2 Å, into the empty site, and then has 3 Se at 2.45 to 2.66 Å.", "With self-interaction taken out, the study in r²SCAN traps a hole 0.84 eV from the valence-band top, at a charge of −1. Methods can differ by half an eV or more on such a carrier, even on one structure.", "At a charge of +2 it has in effect become Se on Zn's site beside a vacancy of Se. No barrier to that change was calculated, so a plain vacancy may persist, with other levels. Only the nearest neighbours are listed, so longer bonds may be left out.", "The remaining notes are on the crystal's structure and ground state.", "At its size, the gap in r²SCAN+rVV10 is typically 20 to 40% too narrow, by our tests, and can be under half the real one."]}, "run_times": {"this_property": ["Our DFT code, r²SCAN single point, 2 runs (10 atoms): 15 s (49 k-points) and 31 s (169 k-points) on 4 vCPUs (AMD EPYC).", "Our DFT code, r²SCAN single point with band energies, 2 runs (10 atoms, 49 k-points): 15 s (bands at 3 k-points) and 25 s (bands at 28 k-points) on 4 vCPUs (AMD EPYC).", "Our DFT code, HSE06 single point (10 atoms, 64 k-points): 83 s on 16 vCPUs (Intel Xeon).", "Our DFT code, r²SCAN single point with band energies (10 atoms, 100 k-points, bands at 4 k-points): 15 s on 4 vCPUs (Intel Xeon 6975P-C).", "Our DFT code, r²SCAN DFPT Γ-point phonons, permittivity and Born charges with their ground state (10 atoms, 100 k-points, 200-point k-mesh for the density and further k-points of its own for the field's response): 6.9 min on 4 vCPUs (Intel Xeon Platinum 8488C).", "pydefect, finite-size charge corrections, 36 runs: 2 to 4 s each on 4 vCPUs, summing to 81 s.", "Its runs, timed or not, include those on the perfect crystal, and the semilocal search for the defect's structures."]}}